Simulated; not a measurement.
{"material": "amorphous SiO₂/largely crystalline HfO₂ with an oxide layer of 75% Al and 25% Ac", "family": "dipole layers between amorphous silica and largely crystalline hafnia", "design": {"dopant": "Ac", "codopant": "Al", "share": 75}, "added_cations_1e14_per_cm2": {"Ac": 1.81, "Al": 5.44}, "method": "Learned potentials made this structure. NEP89 quenched the two films, and PET-MAD relaxed them, and then, with every mass set to 25 u, melted the middle of the stack at 5000 K, held it at 3200 K for 4.5 ps, cooled it to 1400 K in 9 ps and then to 100 K, and relaxed it. r²SCAN at 500 eV (PAW, Γ point, dipole correction) then relaxed it for up to 12 steps, towards 0.12 eV/Å. Atoms tagged 0 stayed where the potentials put them, and those tagged 2 moved as one body. The undoped stacks' and crystalline oxides' values were calculated beforehand in the DFT code, with the same PAW files. A threshold shift is the vacuum step of a blank, which is the same stack with a layer of HfO₂, less this stack's.", "check_against_measurements": "This method missed its check: for six elements, differences between mean shifts were 0.32 V off, where 0.25 was allowed and predicting no change gives 0.44. That supports a large change's direction, and not its size. The other quantities are unchecked. No measured shift was compared for Ac. Measured with Al alone, in other stacks: +40 mV for each 10¹⁴/cm² (Suarez-Segovia et al., IEEE Electron Device Letters), and +0.12 V for 0.56 nm of its oxide (Zheng et al., IEEE Transactions on Electron Devices, 2022).", "limits": "There is no silicon channel, gate metal or fixed charge, and the layer was put at the interface by hand. The potentials have no explicit long-range electrostatics. PET-MAD's energies favour large dipoles more than r²SCAN's do, so it probably exaggerates differences between layers. The slab's free faces can set its gap. The melt's height is fixed by an assumed volume for each oxide, which the added thickness mostly repeats.", "note": "This is one small glass. Its step scatters from glass to glass by 0.6 to 1.2 V, depending on the layer, so only the mean of many is a prediction. A state's shares are as the DFT code divides it among the atoms, and another division would give other shares.", "zero_of_the_shifts": "The blank only adds HfO₂ to HfO₂, which should shift nothing, yet its vacuum step lies 0.26 ± 0.05 V from that of the stack with no layer, for an unknown cause. So the zero of these shifts is unsure by about that much, and those from the blank were mostly more negative than the measured ones. This layer's mean shift is negative from the blank and positive from the stack with no layer, so the calculation doesn't show which way it moves a threshold.", "threshold_shift_of_all_cells_V": {"mean": -0.082, "standard_error": 0.082, "cells": 128, "mean_from_the_stack_with_no_layer": 0.183}, "r2SCAN": {"vacuum_step_hafnia_less_silica_eV": -1.304, "slab_gap_eV": 3.592, "highest_filled_state_shares": {"Si": 0.0, "O": 0.92, "Hf": 0.02, "Al": 0.02, "Ac": 0.05}, "lowest_empty_state_shares": {"Si": 0.0, "O": 0.41, "Hf": 0.59, "Al": 0.0, "Ac": 0.0}, "threshold_shift_V": -0.312, "largest_force_left_eV_per_angstrom": 0.12, "dopants": {"Ac": {"effective_coordination_number": 6.6, "oxygen_bond_angstrom": 2.54, "share_of_its_oxygens_on_Si": 0.13, "share_of_its_oxygens_on_Hf": 0.8}, "Al": {"effective_coordination_number": 4.45, "oxygen_bond_angstrom": 1.826, "share_of_its_oxygens_on_Si": 0.1, "share_of_its_oxygens_on_Hf": 0.81}}, "Si_O_Si_bridges": 47, "oxygens_on_one_Si": 2, "O_O_bonds": 0}, "structure_from_the_learned_potentials": {"cell_angstrom": [10.5, 10.5, 29.0], "elements": "Si O Si O O O O O O Si O O O O Si Si O Si O Si O O O O Si O Si Si O O Si O O Si Si Si O O O Si O Si O O O Si Si Si Si O O O O O O O O O O O Si Si O O Si O O Si O O O O Hf O O O O O O O O O O O Hf Hf Hf O Hf O O O O O Hf Hf O O Hf O Hf O O O Hf O O O O Hf Hf O O Hf O O O O Hf Hf O O Hf Hf O O Hf O O Hf O O O Hf Hf O O O Hf O Hf O Hf O O Al O Al O Ac Al Al O Al Ac O Al O O O O O O O", "tags": "11101010110010101110000110000110000010011010110111100110111000100001110011112122211211121222111221212222121122212221211121121112211112211221222211111111111111111111", "positions_angstrom": [[4.556, 2.287, 11.725], [0.03, 0.806, 10.329], [2.377, 8.786, 11.654], [9.895, 1.526, 6.264], [5.856, 2.97, 12.394], [2.95, 8.216, 5.542], [2.799, 8.824, 10.08], [3.954, 6.67, 8.967], [8.355, 3.031, 12.939], [7.968, 9.495, 11.602], [7.539, 0.433, 5.496], [5.524, 9.154, 5.467], [1.572, 7.346, 11.791], [8.316, 4.594, 7.908], [5.137, 9.689, 11.593], [4.426, 3.384, 8.79], [1.415, 4.34, 12.776], [7.231, 4.566, 9.099], [1.758, 2.659, 10.581], [0.412, 2.685, 6.807], [1.203, 8.597, 7.454], [1.874, 0.763, 8.432], [1.94, 2.366, 6.391], [7.444, 6.052, 9.77], [8.157, 6.336, 11.21], [10.326, 4.081, 6.242], [7.068, 9.426, 5.937], [8.041, 10.284, 8.537], [0.317, 2.795, 8.436], [5.269, 8.749, 10.259], [0.133, 0.461, 11.918], [9.375, 7.399, 7.488], [2.1, 6.208, 7.036], [9.219, 7.242, 5.87], [4.06, 9.236, 6.197], [2.875, 1.327, 7.242], [9.212, 10.268, 12.294], [3.12, 4.274, 8.462], [8.546, 5.795, 5.545], [7.275, 3.672, 11.966], [3.857, 8.997, 12.511], [1.636, 7.568, 6.264], [8.103, 7.895, 11.559], [5.764, 4.244, 8.437], [7.495, 3.516, 10.336], [1.716, 2.897, 12.228], [8.265, 1.59, 6.373], [4.099, 8.284, 9.218], [0.564, 6.775, 10.582], [4.435, 3.067, 10.337], [7.746, 10.103, 10.098], [0.289, 7.352, 5.337], [3.415, 0.221, 6.198], [9.797, 6.007, 11.235], [4.691, 0.704, 11.33], [9.588, 9.929, 8.201], [7.402, 5.316, 12.222], [3.254, 2.441, 12.662], [6.543, 9.735, 12.367], [7.849, 1.303, 7.952], [10.303, 8.498, 8.251], [2.657, 5.803, 8.511], [1.446, 5.902, 9.581], [7.112, 9.356, 7.569], [8.732, 4.411, 6.364], [4.313, 8.902, 7.748], [8.168, 8.371, 5.336], [1.015, 1.757, 9.461], [1.373, 9.913, 12.126], [10.49, 8.073, 9.798], [4.19, 2.051, 7.888], [7.878, 3.098, 5.871], [2.748, 8.261, 19.668], [5.373, 1.611, 18.951], [1.281, 4.794, 17.253], [7.729, 9.65, 15.946], [0.768, 4.158, 23.663], [4.567, 7.361, 19.522], [4.269, 4.159, 23.663], [0.769, 9.408, 23.664], [9.521, 1.749, 21.654], [7.786, 7.621, 19.38], [9.625, 4.666, 15.023], [7.769, 9.407, 23.663], [9.524, 8.712, 15.955], [5.373, 3.658, 16.404], [6.065, 3.192, 19.856], [4.27, 9.407, 23.663], [2.543, 3.914, 18.925], [6.02, 9.724, 21.844], [6.018, 1.751, 21.654], [9.52, 9.724, 21.843], [5.161, 1.715, 16.438], [9.18, 4.738, 18.043], [10.155, 3.728, 16.69], [2.518, 8.257, 23.234], [4.266, 6.967, 23.601], [4.246, 9.88, 20.007], [9.52, 3.008, 23.236], [8.769, 2.416, 15.885], [4.27, 5.592, 22.133], [7.771, 4.158, 23.664], [7.772, 6.966, 23.604], [4.271, 1.717, 23.61], [9.488, 8.869, 19.792], [2.519, 4.476, 21.845], [5.793, 6.723, 17.356], [0.557, 7.426, 16.58], [9.52, 4.472, 21.841], [6.02, 3.007, 23.237], [9.52, 8.256, 23.235], [7.724, 10.07, 20.102], [0.769, 6.966, 23.608], [4.271, 0.345, 22.138], [2.514, 7.003, 21.65], [2.888, 7.529, 17.455], [0.77, 1.717, 23.609], [2.417, 9.746, 18.257], [7.527, 6.013, 18.15], [0.806, 0.511, 18.136], [2.521, 1.755, 21.655], [0.682, 7.683, 19.299], [9.38, 3.583, 19.792], [2.519, 3.009, 23.238], [0.538, 10.395, 20.053], [9.5, 9.806, 18.068], [4.128, 0.466, 17.775], [6.021, 4.475, 21.845], [6.02, 7.0, 21.652], [6.042, 8.843, 19.758], [0.827, 4.06, 20.006], [3.896, 4.71, 17.276], [7.901, 2.309, 19.609], [7.771, 0.342, 22.136], [0.769, 5.594, 22.134], [4.25, 4.083, 19.989], [7.754, 4.962, 20.093], [7.77, 1.716, 23.606], [0.771, 0.344, 22.137], [2.529, 1.889, 18.126], [7.772, 5.591, 22.134], [9.523, 7.0, 21.652], [6.019, 8.257, 23.234], [2.521, 9.728, 21.846], [0.726, 10.062, 16.279], [8.271, 3.547, 14.596], [2.483, 8.012, 14.73], [4.149, 6.361, 18.001], [5.548, 8.198, 14.965], [0.791, 6.279, 14.137], [2.091, 8.814, 16.352], [4.025, 8.824, 14.654], [6.478, 4.076, 17.994], [1.314, 6.533, 17.904], [7.607, 0.974, 17.481], [5.84, 9.473, 17.836], [6.551, 8.29, 16.366], [2.564, 5.976, 19.151], [8.15, 7.264, 16.691], [3.568, 9.936, 15.995], [9.803, 8.029, 14.202], [10.219, 2.258, 18.191], [6.686, 4.122, 15.085], [0.604, 1.77, 12.743]]}, "structure_after_r2SCAN": {"cell_angstrom": [10.5, 10.5, 29.0], "elements": "Si O Si O O O O O O Si O O O O Si Si O Si O Si O O O O Si O Si Si O O Si O O Si Si Si O O O Si O Si O O O Si Si Si Si O O O O O O O O O O O Si Si O O Si O O Si O O O O Hf O O O O O O O O O O O Hf Hf Hf O Hf O O O O O Hf Hf O O Hf O Hf O O O Hf O O O O Hf Hf O O Hf O O O O Hf Hf O O Hf Hf O O Hf O O Hf O O O Hf Hf O O O Hf O Hf O Hf O O Al O Al O Ac Al Al O Al Ac O Al O O O O O O O", "tags": "11101010110010101110000110000110000010011010110111100110111000100001110011112122211211121222111221212222121122212221211121121112211112211221222211111111111111111111", "positions_angstrom": [[4.606, 2.201, 11.676], [-0.028, 0.794, 10.313], [2.382, 8.716, 11.626], [9.895, 1.526, 6.264], [5.901, 2.874, 12.349], [2.95, 8.216, 5.542], [2.816, 8.816, 10.06], [3.954, 6.67, 8.967], [8.408, 2.808, 12.771], [7.965, 9.433, 11.594], [7.539, 0.433, 5.496], [5.524, 9.154, 5.467], [1.598, 7.276, 11.741], [8.316, 4.594, 7.908], [5.155, 9.626, 11.568], [4.426, 3.384, 8.79], [1.543, 4.211, 12.569], [7.229, 4.545, 9.088], [1.856, 2.482, 10.535], [0.412, 2.685, 6.807], [1.203, 8.597, 7.454], [1.874, 0.763, 8.432], [1.94, 2.366, 6.391], [7.421, 6.01, 9.789], [8.162, 6.271, 11.218], [10.326, 4.081, 6.242], [7.068, 9.426, 5.937], [8.041, 10.284, 8.537], [0.317, 2.795, 8.436], [5.298, 8.683, 10.244], [0.124, 0.391, 11.885], [9.375, 7.399, 7.488], [2.1, 6.208, 7.036], [9.219, 7.242, 5.87], [4.06, 9.236, 6.197], [2.875, 1.327, 7.242], [9.221, 10.182, 12.29], [3.12, 4.274, 8.462], [8.546, 5.795, 5.545], [7.32, 3.567, 11.901], [3.868, 8.92, 12.48], [1.636, 7.568, 6.264], [8.069, 7.833, 11.534], [5.764, 4.244, 8.437], [7.504, 3.454, 10.273], [1.802, 2.728, 12.157], [8.265, 1.59, 6.373], [4.112, 8.272, 9.209], [0.556, 6.754, 10.556], [4.451, 3.052, 10.335], [7.745, 10.072, 10.098], [0.289, 7.352, 5.337], [3.415, 0.221, 6.198], [9.804, 5.962, 11.207], [4.737, 0.632, 11.235], [9.588, 9.929, 8.201], [7.467, 5.195, 12.218], [3.319, 2.277, 12.65], [6.542, 9.676, 12.373], [7.849, 1.303, 7.952], [10.303, 8.498, 8.251], [2.657, 5.803, 8.511], [1.416, 5.883, 9.538], [7.112, 9.356, 7.569], [8.732, 4.411, 6.364], [4.313, 8.902, 7.748], [8.168, 8.371, 5.336], [0.983, 1.708, 9.436], [1.37, 9.848, 12.053], [10.483, 8.067, 9.798], [4.19, 2.051, 7.888], [7.878, 3.098, 5.871], [2.692, 7.693, 19.538], [5.367, 1.029, 18.776], [1.27, 4.265, 17.1], [7.682, 9.144, 15.785], [0.732, 3.288, 23.508], [4.526, 6.835, 19.32], [4.233, 3.289, 23.508], [0.733, 8.538, 23.508], [9.485, 0.879, 21.499], [7.736, 7.006, 19.201], [9.683, 4.185, 14.923], [7.733, 8.536, 23.508], [9.486, 8.251, 15.804], [5.352, 3.186, 16.213], [6.048, 2.589, 19.7], [4.234, 8.537, 23.508], [2.525, 3.436, 18.767], [5.984, 8.854, 21.688], [5.982, 0.881, 21.499], [9.484, 8.854, 21.688], [5.133, 1.259, 16.265], [9.139, 4.157, 17.809], [10.205, 3.148, 16.502], [2.482, 7.387, 23.079], [4.23, 6.097, 23.446], [4.217, 9.301, 19.883], [9.484, 2.137, 23.081], [8.778, 1.899, 15.679], [4.234, 4.722, 21.978], [7.736, 3.288, 23.509], [7.736, 6.096, 23.449], [4.235, 0.847, 23.455], [9.439, 8.223, 19.585], [2.483, 3.606, 21.69], [5.761, 6.142, 17.158], [0.527, 6.94, 16.376], [9.484, 3.601, 21.686], [5.984, 2.137, 23.082], [9.484, 7.386, 23.08], [7.697, 9.441, 19.928], [0.734, 6.095, 23.452], [4.235, -0.525, 21.983], [2.478, 6.133, 21.495], [2.87, 6.987, 17.194], [0.734, 0.846, 23.454], [2.419, 9.183, 18.083], [7.497, 5.434, 17.933], [0.785, -0.06, 18.029], [2.485, 0.884, 21.5], [0.642, 7.093, 19.074], [9.35, 3.04, 19.563], [2.484, 2.139, 23.083], [0.55, 9.668, 19.903], [9.474, 9.266, 17.922], [4.085, -0.011, 17.595], [5.985, 3.605, 21.69], [5.984, 6.13, 21.496], [6.003, 8.264, 19.531], [0.776, 3.66, 19.847], [3.866, 4.169, 17.13], [7.881, 1.744, 19.541], [7.735, -0.528, 21.981], [0.733, 4.724, 21.979], [4.253, 3.611, 19.833], [7.72, 4.357, 19.9], [7.734, 0.846, 23.45], [0.735, -0.526, 21.982], [2.487, 1.368, 18.009], [7.736, 4.721, 21.979], [9.487, 6.13, 21.497], [5.984, 7.387, 23.078], [2.485, 8.858, 21.691], [0.722, 9.591, 16.154], [8.305, 3.122, 14.475], [2.472, 7.671, 14.52], [4.113, 5.844, 17.807], [5.502, 7.7, 14.792], [0.758, 5.934, 13.983], [2.098, 8.354, 16.182], [4.03, 8.438, 14.479], [6.447, 3.46, 17.833], [1.305, 6.015, 17.673], [7.583, 0.454, 17.347], [5.8, 8.928, 17.643], [6.523, 7.768, 16.183], [2.556, 5.478, 18.938], [8.12, 6.757, 16.537], [3.568, 9.515, 15.828], [9.729, 7.689, 14.025], [10.186, 1.695, 18.066], [6.746, 3.717, 15.0], [0.656, 1.671, 12.726]]}, "run_times": ["melt and quench of 2 cells with the learned potential PET-MAD, 64 runs (164 atoms): 2,962 to 7,570 s each on 4 vCPUs (AMD EPYC).", "r²SCAN relaxation, 128 runs (164 atoms): 256 to 1,338 s each on 16 vCPUs (AMD EPYC, Intel Xeon).", "HSE06 single point, 4 runs (164 atoms): 573 to 1,251 s each on 16 vCPUs (AMD EPYC, Intel Xeon)."]}